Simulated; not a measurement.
{"formula": "ScGeSe", "space_group": "P4/nmm", "property": "band gap", "method": {"name": "HSE06, without phonons or spin–orbit coupling", "program": "dft", "known_error": "In our tests HSE06 closed several narrow gaps, of up to 0.3 eV, and an optical one of 0.75 eV. A zero can also be false where the real crystal has a lower symmetry."}, "notes": ["The calculation keeps the crystal's symmetry, so it could miss a gap that needs orbitals or charges to order, or atoms to pair."], "structure": {"origin_choice": 2, "cell": {"a": 3.699, "c": 8.605}, "sites": [["Sc", "2c", 0.25, 0.25, 0.2817], ["Ge", "2a", 0.75, 0.25, 0], ["Se", "2c", 0.25, 0.25, 0.6235]], "relaxed_in": "r²SCAN", "starting_structure": "a calculated one from the Alexandria database"}, "values": {"band_gap_eV": 0.0}, "ground_state": {"method": "r²SCAN", "program": "dft", "energy_above_hull_meV_per_atom": 140, "band_gap_eV": 0.0, "magnetic_order": "none"}, "run_times": {"this_property": ["HSE06 single point with band energies (6 atoms, 128 k-points, bands at 3 k-points): 55 s on 16 vCPUs (AMD EPYC)."]}}